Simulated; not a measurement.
{"formula": "Rb4BeAs2", "space_group": "R-3m", "property": "relaxed structure and formation energy", "method": {"name": "r²SCAN+rVV10", "program": "dft"}, "notes": ["A learned potential took the relaxation's first steps, and DFT finished it. No distortion of lower symmetry was looked for, except any that an order of spins or orbitals brings, so the crystal may be unstable against one.", "The hull is built from a list of measured and predicted phases of these elements, in the same method. Most of those were relaxed by a learned potential and then loosely by DFT, which in a few left the potential's cell as it was.", "A label such as Rb1 counts that element's sites, in the structure's order.", "The formation energy is relative to bcc Rb, hcp Be and grey As.", "Our list of phases has no other structure of this formula, so none was compared.", "The gap in r²SCAN+rVV10 is typically 20 to 30% too narrow, by our tests."], "structure": {"cell": {"a": 5.874, "c": 26.46}, "sites": [["Rb", "6c", 0, 0, 0.2084], ["Rb", "6c", 0, 0, 0.3714], ["Be", "3a", 0, 0, 0], ["As", "6c", 0, 0, 0.0782]], "relaxed_in": "r²SCAN+rVV10", "before_relaxation": {"source": "a calculated one, made by putting other elements into a structure from the Materials Project or the Crystallography Open Database and relaxing it with the learned potential PET-OMat", "space_group": "R-3m", "cell": {"a": 5.994, "c": 26.863}, "sites": [["Rb", "6c", 0, 0, 0.209], ["Rb", "6c", 0, 0, 0.3738], ["Be", "3a", 0, 0, 0], ["As", "6c", 0, 0, 0.0781]]}}, "values": {"formation_energy_eV_per_atom": -0.532, "energy_above_hull_meV_per_atom": 0, "cohesive_energy_eV_per_atom": 2.44, "band_gap_eV": 1.11, "gap_is_direct": false, "least_direct_gap_eV": 1.24, "density_g_per_cm3": 3.16, "volume_Å3_per_atom": 37.65, "magnetic_order": "none", "dimensions_of_bonding": 3, "is_polar": false, "nearest_neighbours_Å": {"Be–As": 2.07, "Rb–As": 3.44, "Rb–Be": 3.54}, "neighbours": {"Rb1": "4 As (1 at 3.44 and 3 at 3.61 Å) and 7 Rb (3 at 4.05, 3 at 4.10 and 1 at 4.31 Å) [RbAs₄ tetrahedron]", "Rb2": "3 Be at 3.54 Å, 3 As at 3.55 Å and 7 Rb (3 at 3.94, 3 at 4.10 and 1 at 4.31 Å)", "Be": "2 As at 2.07 Å (180° apart) and 6 Rb at 3.54 Å", "As": "1 Be at 2.07 Å and 7 Rb (1 at 3.44, 3 at 3.55 and 3 at 3.61 Å) [AsBeRb₇ cube]"}, "lowest_mixture_of_other_formulas": [{"formula": "Rb3As", "space_group": "P6_3cm", "share_of_atoms": 0.571, "formation_energy_eV_per_atom": -0.42, "structure_is_by_analogy": true}, {"formula": "RbBeAs", "space_group": "C2/m", "share_of_atoms": 0.429, "formation_energy_eV_per_atom": -0.556, "structure_is_from": "OQMD"}], "energy_above_that_mixture_meV_per_atom": -54}, "notes_on_the_results": {"notes": ["The relaxed crystal is itself among the listed phases, one built by analogy with a form of K₄BeAs₂.", "No moments survive from a start with parallel spins.", "The band gap is indirect, from the zone-boundary point k = (0.5, 0, 0.5) to Γ. The least direct gap lies at Γ. Here k is in the reciprocal axes of the conventional cell."], "on_the_method": {"known_error": "On compounds with a large volume per atom in our tests, it missed measured formation enthalpies by 0.06 eV per atom and volumes by 1.7% on average. Its competing phases and elements may have used any of our builds. Put on one zero, their energies agreed within 0.13 meV per atom in nine of ten, but about one magnetic run in fifty ended in another state."}}, "run_times": {"relaxation_and_ground_state": ["r²SCAN+rVV10 single point (7 atoms, 32 k-points, spin-polarised): 7 s on 4 vCPUs (AMD EPYC).", "r²SCAN+rVV10 relaxation (7 atoms, 32 k-points, 6 steps): 11 s on 4 vCPUs (AMD EPYC).", "r²SCAN+rVV10 relaxation (7 atoms, 196 k-points, 2 steps): 6 s on 16 vCPUs (AMD EPYC).", "r²SCAN+rVV10 single point with band energies, 2 runs (7 atoms, 32 k-points): 7 s (bands at 19 k-points) and 10 s (bands at 40 k-points) on 4 vCPUs (AMD EPYC).", "Together these used 3.9 vCPU-minutes."]}}